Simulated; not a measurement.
{"formula": "LaZnInSe3", "space_group": "P2_1/m", "property": "refractive index and optical absorption", "method": {"name": "r²SCAN+rVV10 by independent particles, moved to HSE06's gap, without excitons, local fields, phonons or spin–orbit coupling", "program": "dft", "known_error": "In our tests on 54 crystals with direct gaps over 1.2 eV, it missed the refractive index measured below the gap by 3% on average, while Abbe numbers were about a quarter too high, and absorption near the edge was often only half the measured."}, "notes": ["r²SCAN+rVV10 misplaces the f levels of La, so the transitions from or to them are unreliable.", "The onsets share the error of HSE06's gap. In our tests on 150 semiconductors to which it gave 1 to 4 eV, HSE06 missed the measured gap by 0.3 eV on average, and was up to about 1 eV too narrow in ionic ones.", "Coordinates of k are in the reciprocal axes of the conventional cell.", "The remaining notes are on the crystal's structure and ground state.", "The gap in r²SCAN+rVV10 is typically 20 to 30% too narrow, by our tests."], "caution": "The crystal's structure or ground state is in some doubt; see the notes after the results.", "structure": {"cell": {"a": 7.761, "b": 4.234, "c": 9.996, "beta": 99.1}, "sites": [["La", "2e", 0.2642, 0.25, 0.0857], ["Zn", "2e", 0.5384, 0.25, 0.6177], ["In", "2e", 0.8936, 0.25, 0.3414], ["Se", "2e", -0.0157, 0.25, 0.8402], ["Se", "2e", 0.3025, 0.25, 0.4156], ["Se", "2e", 0.459, 0.25, 0.8416]], "relaxed_in": "r²SCAN+rVV10", "starting_structure": "a calculated one from the Open Quantum Materials Database"}, "values": {"refractive_index_at_long_wavelengths": 2.83, "electronic_permittivity": 8.0, "refractive_index_at_589_nm": 3.2, "refractive_index_at_589_nm_by_polarisation": {"at 48° from c": 3.12, "along b": 3.14, "at 39° from a": 3.34}, "birefringence_at_long_wavelengths": 0.1, "birefringence_at_589_nm": 0.223, "abbe_number": null, "onset_of_direct_absorption_at_1_per_μm_eV": 2.28, "onset_above_band_gap_eV": 0.25, "onset_of_direct_absorption_at_10_per_μm_eV": 2.88, "direct_absorption_at_589_nm_per_μm": 0, "efficiency_of_an_ideal_solar_cell_0.5_μm_thick_by_direct_absorption_percent": 14.6}, "ground_state": {"method": "r²SCAN+rVV10", "program": "dft", "energy_above_hull_meV_per_atom": 95, "magnetic_order": "none"}, "notes_on_the_results": {"notes": ["Every transition is moved up by 0.37 eV, which makes the least direct gap 2.20 eV, as in HSE06. The band gap in HSE06 is 2.03 eV, and without phonons nothing is absorbed between the two.", "The transition across r²SCAN+rVV10's least direct gap, at a point near k = (0.4, 0, −0.23), is weak: its Kane energy 2|p|²/m is 0.91 eV, as a mean over polarisations. The first transition at that point whose mean Kane energy is 1 eV or more lies 1.14 eV higher.", "Some polarisation reaches 1 per μm at 2.21 eV, and at 2.50 eV all of them do, a spread of 0.29 eV. The first polarisation lies at 38° from c and the last along b, 90° apart.", "Up to 9 eV, the mean ε₂, smoothed by 0.1 eV, has a peak of 14 at 4.6 eV.", "The mean index rises by 0.4500 from 656 to 486 nm, for an Abbe number of 4.9, which doesn't count, since the crystal absorbs at or near those wavelengths.", "Sunlight (AM1.5G) offers 13.9 mA/cm² above the band gap of 2.03 eV, of which a film 500 nm thick on a mirror, with no reflection at its front, absorbs 9.2 by direct transitions. With only the radiative loss of a perfect absorber with that gap, a film's efficiency would be 14.6%.", "The remaining notes are on the crystal's structure and ground state.", "The crystal's relaxation moved far from the starting structure."]}, "run_times": {"this_property": ["HSE06 single point with band energies (12 atoms, 30 k-points, bands at 11 k-points): 33 s on 16 vCPUs (Intel Xeon).", "r²SCAN+rVV10 single point with independent-particle optics (12 atoms, 60 k-points, 30-point k-mesh for the optics, 167 bands, k·p interpolation between the k-points): 2.1 min on 4 vCPUs (Intel Xeon).", "r²SCAN+rVV10 single point with independent-particle optics (12 atoms, 60 k-points, 1 k-point for the optics, 46 empty bands): 59 s on 4 vCPUs (Intel Xeon).", "Together these used 21 vCPU-minutes."]}}